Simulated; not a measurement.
{"fragment": "IrF4", "formula": "IrF4", "face": "Ir(100)", "about": "Part of a network of reactions for the thermal atomic layer deposition of Ir on itself. The slab was cut from the crystal at rev-vdW-DF2's lattice (a = 3.859 Å), and is 7.7 Å thick, with its lowest 60% of atoms held. In rev-vdW-DF2 its surface energy is 22% above that of the lowest face that was tried, (111). In rev-vdW-DF2's tests of this slab with Cl, CO and an adatom, a finer k-mesh than the energies' moved an energy of adsorption by up to 0.009 eV (0.5%), a wider cell (where the site was the same) by 0.02 eV (0.9%), and more held layers by 0.06 eV (3.3%), where the percentages are of those energies' mean size. This face is as it was cut. A real clean Ir(100) takes on a denser, nearly hexagonal top layer, which many adsorbates undo, and which wasn't calculated.", "method": "Plane-wave PAW DFT. rev-vdW-DF2 made the structures and vibrations, from starts that learned potentials proposed, and r²SCAN+rVV10, optB88-vdW and RPBE are single points on those structures. optB88-vdW is close kin to rev-vdW-DF2, so their agreement shows little, and RPBE has no dispersion, so it binds large fragments too weakly. A star marks what is adsorbed. Each fragment is alone in its cell on a clean face, where a film that grows is crowded and rough. Energies are electronic, with no zero-point energy unless they say so. The slab is Ir80, with its lowest 48 atoms held, in a cell of 1.19 nm² by 22.5 Å, with a dipole correction. Its k-mesh is 2×2 shifted for structures and 3×3 shifted for energies, which are extrapolated from a Gaussian smearing of 0.2 eV. Each energy had a search for lower electronic states. rev-vdW-DF2's also tested for a magnet, and the other methods have spin only where it found one. Free molecules and solids were relaxed in rev-vdW-DF2 too, in cells and meshes of their own, and each method has one cutoff for them and the slab. Atoms count as bonded within 1.22 times the sum of their covalent radii plus 0.1 Å, and hollows of different stacking aren't told apart. Wavenumbers are with the slab held still, so by the reduced mass the stretch of a bond to one of its atoms is too low, by up to about half where that atom is much the lighter.", "search": "The learned potential PET-MAD relaxed 112 starts, which were made by docking it at random sites. It then tried 96 changes to the lowest. Another learned potential relaxed 144 more starts. DFT relaxed 2 of the proposed structures.", "known_errors": ["Against 9 binding energies of H, O and small molecules on Ru, Rh and Ir, derived from measurements, the mean absolute error was 0.33 eV (29% of the mean size) in rev-vdW-DF2, 0.49 (43%) in r²SCAN+rVV10, 0.33 (29%) in optB88-vdW and 0.29 (25%) in RPBE. In rev-vdW-DF2, all of them were too strong. RPBE's error is mostly that of NH₃ and two alkanes, which it binds too weakly or not at all. In rev-vdW-DF2, 7 differences between them of over 0.2 eV (0.61 on average) were 25% off, and 100% had the right sign. So rev-vdW-DF2 missed our pass mark (0.2 eV and 25%, with differences under 50% off and 85% right in sign). Trends between faces are barely tested. No measured case had a halogen, a precursor or a large ligand, or was on Mo or a compound.", "In all 26 whole reactions that were checked against tabulated enthalpies (of metal halides, carbonyls and RuO₄), all four methods put the way from the gaseous precursor to the film too far uphill, by a mean 1.6 to 1.9 eV a molecule (47% to 57% of the mean size). Their spread doesn't show this error, and how it's shared among the steps is unknown.", "A random 75 early fragments were searched again, about three times as hard and from another seed. In rev-vdW-DF2 that found a state over 0.1 eV lower (3% of a mean formation energy) in 6 of them, by at most 0.8 eV. The larger ones among them had had about 50 to 65 starts on PET-MAD, where later ones have 112."], "first_starts_that_became_something_else_on_PET-MAD": {"IrF3* + F*": 20}, "adsorption_energy_eV": {"reaction": "IrF4(g) → IrF4*", "unpaired_electrons_in_the_gas": 3, "rev-vdW-DF2": -3.02, "r²SCAN+rVV10": -3.37, "optB88-vdW": -3.15, "RPBE": -1.59, "range": "1.78 eV, 64% of their mean size (0.35 eV without RPBE)", "signs": "agree"}, "formation_energy_eV": {"reaction": "Ir(solid) + 4 HF(g) → IrF4* + 2 H2(g)", "rev-vdW-DF2": 1.77, "r²SCAN+rVV10": 1.25, "optB88-vdW": 1.3, "RPBE": 2.77, "range": "1.52 eV, 86% of their mean size (0.52 eV without RPBE)", "signs": "agree"}, "desorption": {"about": "Whole, by detailed balance with an ideal gas, assuming that every collision sticks with no barrier, on 15 sites a nm². It may react sooner. The adsorbate's atoms vibrate harmonically on a rigid slab, with imaginary modes and those under 50 cm⁻¹ raised to that, which understates the entropy of what is loosely bound.", "°C": [200, 300, 400], "rev-vdW-DF2_zero_point_change_on_adsorbing_eV": -0.01, "free_energy_of_adsorption_at_10_Pa_eV": {"rev-vdW-DF2": [-1.67, -1.4, -1.14], "r²SCAN+rVV10": [-2.03, -1.75, -1.49], "optB88-vdW": [-1.8, -1.53, -1.26], "RPBE": [-0.25, 0.02, 0.29]}, "log10_rate_constant_per_s": {"rev-vdW-DF2": [-14.1, -8.7, -4.9], "r²SCAN+rVV10": [-17.9, -11.8, -7.5], "optB88-vdW": [-15.5, -9.8, -5.8], "RPBE": [1.1, 3.9, 5.8], "range": [19.0, 15.7, 13.3], "range_without_RPBE": [3.8, 3.1, 2.6]}}, "in_rev-vdW-DF2": {"bonded": "Ir to 1 Ir; F to 1 Ir (×4)", "bonds_to_the_slab_Å": {"Ir1–Ir(s)": [2.36], "F2–Ir(s)": [2.29], "F3–Ir(s)": [2.28], "F4–Ir(s)": [2.29], "F5–Ir(s)": [2.29]}, "own_bonds_Å": {"Ir1–F2": 2.01, "Ir1–F3": 2.01, "Ir1–F4": 2.01, "Ir1–F5": 2.01}, "bader_charge_e": -1.1, "bader_charges_e": {"Ir1": 1.26, "F2": -0.59, "F3": -0.59, "F4": -0.59, "F5": -0.59}, "work_function_eV": {"clean": 5.81, "with_it": 5.94}, "d_band_centre_of_the_bonded_atoms_when_clean_eV": -2.02, "largest_move_of_a_slab_atom_Å": 0.09, "wavenumbers_cm-1": "63 63 87 150 173 178 178 215 215 237 257 447 448 448 468", "poses_and_their_eV_above_it_on_the_structures_mesh": [["Ir to 1 Ir; F to 1 Ir (×4)", 0.0], ["Ir to 4 Ir; F to 1 Ir (×4)", 0.23]], "structure_Å": "Ir1 0.00 0.00 2.27; F2 -2.01 0.00 2.22; F3 2.01 0.00 2.22; F4 0.00 -2.01 2.22; F5 0.00 2.01 2.22; Ir(s) 0.00 0.00 -0.09; Ir(s) -2.77 0.00 0.07; Ir(s) 2.77 0.00 0.07; Ir(s) 0.00 -2.77 0.07; Ir(s) 0.00 2.77 0.07"}, "run_times": ["a search for a fragment's poses with the learned potential PET-MAD (85 atoms): 1,275 s on 16 vCPUs (Intel Xeon).", "relaxations with a learned potential, and not DFT (85 atoms): 25 s on one shared H100.", "rev-vdW-DF2 relaxation of a slab, 3 runs (80 to 85 atoms): 58 to 224 s each on 16 vCPUs (AMD EPYC, Intel Xeon).", "rev-vdW-DF2 single point on a slab, with a search for lower electronic states, 3 runs (80 to 85 atoms): 42 to 414 s each on 16 vCPUs (AMD EPYC).", "r²SCAN+rVV10 single point on a slab, with a search for lower electronic states, 2 runs (80 to 85 atoms): 184 to 399 s each on 16 vCPUs (AMD EPYC, Intel Xeon).", "optB88-vdW single point on a slab, with a search for lower electronic states, 2 runs (80 to 85 atoms): 99 to 133 s each on 16 vCPUs (Intel Xeon).", "RPBE single point on a slab, with a search for lower electronic states, 2 runs (80 to 85 atoms): 84 to 116 s each on 16 vCPUs (Intel Xeon).", "rev-vdW-DF2 force constants of an adsorbate by finite differences in the DFT code (85 atoms): 571 s on 16 vCPUs (AMD EPYC)."]}